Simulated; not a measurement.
{"formula": "C24H8O6", "space_group": "P2_1/c", "property": "electric field gradients and quadrupole couplings", "method": {"name": "r²SCAN+rVV10", "program": "dft", "known_error": "In our tests on 74 crystals, 83 quadrupole couplings of various elements lay typically 10% from the measured ones, and within 25% four times in five, though small ones can be far off."}, "notes": ["The gradients are for atoms at rest. Vzz is the tensor's principal value of largest size. A coupling is the size of eQVzz/h, for the isotope's tabulated quadrupole moment Q (Stone, IAEA, INDC(NDS)-0833, 2021). A site's number counts its element's sites in the structure's order.", "Our tests had no ²H. Where water or a CH₃, NH₃ or NH₄ group turns, a measured coupling is an average, and can be far smaller."], "caution": "Some of these results are doubtful; see the notes after them.", "structure": {"cell": {"a": 3.656, "b": 18.827, "c": 10.668, "beta": 94.98}, "sites": [["C", "4e", -0.0074, 0.1949, 0.0671], ["C", "4e", 0.0673, 0.5749, 0.5154], ["C", "4e", 0.1317, 0.6476, 0.5271], ["C", "4e", 0.1281, 0.0483, 0.0961], ["C", "4e", 0.1982, 0.5254, 0.6144], ["C", "4e", 0.1858, 0.17, 0.1756], ["C", "4e", 0.2566, 0.0969, 0.192], ["C", "4e", 0.3216, 0.2205, 0.2717], ["C", "4e", 0.3883, 0.6225, 0.1038], ["C", "4e", 0.3891, 0.5482, 0.7263], ["C", "4e", 0.4788, 0.0001, 0.6815], ["C", "4e", 0.4584, 0.072, 0.302], ["H", "4e", 0.0592, 0.7513, 0.4436], ["H", "4e", 0.285, 0.6687, 0.6098], ["H", "4e", 0.3217, 0.019, 0.5973], ["H", "4e", 0.4424, 0.604, 0.7433], ["O", "4e", 0.1861, 0.6087, 0.0118], ["O", "4e", 0.2742, 0.2161, 0.767], ["O", "4e", 0.4745, 0.6939, 0.1234]], "relaxed_in": "r²SCAN+rVV10", "starting_structure": "a measured one from the Crystallography Open Database"}, "values": {"sites": {"C1": {"Vzz_1e21_V_per_m2": 3.97, "asymmetry": 0.14}, "C2": {"Vzz_1e21_V_per_m2": 3.03, "asymmetry": 0.3}, "C3": {"Vzz_1e21_V_per_m2": 3.52, "asymmetry": 0.26}, "C4": {"Vzz_1e21_V_per_m2": 2.44, "asymmetry": 0.08}, "C5": {"Vzz_1e21_V_per_m2": 3.03, "asymmetry": 0.26}, "C6": {"Vzz_1e21_V_per_m2": 1.77, "asymmetry": 0.86}, "C7": {"Vzz_1e21_V_per_m2": 2.98, "asymmetry": 0.04}, "C8": {"Vzz_1e21_V_per_m2": -3.83, "asymmetry": 0.49}, "C9": {"Vzz_1e21_V_per_m2": -3.86, "asymmetry": 0.46}, "C10": {"Vzz_1e21_V_per_m2": 3.29, "asymmetry": 0.2}, "C11": {"Vzz_1e21_V_per_m2": 3.88, "asymmetry": 0.12}, "C12": {"Vzz_1e21_V_per_m2": 1.72, "asymmetry": 0.92}, "H1": {"Vzz_1e21_V_per_m2": 2.75, "asymmetry": 0.03, "isotope": "2H", "quadrupole_coupling_size_MHz": 0.19, "highest_NQR_line_MHz": 0.144}, "H2": {"Vzz_1e21_V_per_m2": 2.78, "asymmetry": 0.09, "isotope": "2H", "quadrupole_coupling_size_MHz": 0.192, "highest_NQR_line_MHz": 0.148}, "H3": {"Vzz_1e21_V_per_m2": 2.8, "asymmetry": 0.04, "isotope": "2H", "quadrupole_coupling_size_MHz": 0.193, "highest_NQR_line_MHz": 0.147}, "H4": {"Vzz_1e21_V_per_m2": 2.8, "asymmetry": 0.08, "isotope": "2H", "quadrupole_coupling_size_MHz": 0.193, "highest_NQR_line_MHz": 0.149}, "O1": {"Vzz_1e21_V_per_m2": -15.0, "asymmetry": 0.1, "Vzz_axis": "at 89° to its shortest bond (to C)", "isotope": "17O", "quadrupole_coupling_size_MHz": 9.28, "highest_NQR_line_MHz": 2.78}, "O2": {"Vzz_1e21_V_per_m2": -15.0, "asymmetry": 0.06, "Vzz_axis": "at 89° to its shortest bond (to C)", "isotope": "17O", "quadrupole_coupling_size_MHz": 9.29, "highest_NQR_line_MHz": 2.78}, "O3": {"Vzz_1e21_V_per_m2": 14.7, "asymmetry": 0.06, "Vzz_axis": "at 28° to its shortest bond (to C)", "isotope": "17O", "quadrupole_coupling_size_MHz": 9.09, "highest_NQR_line_MHz": 2.72}}}, "ground_state": {"method": "r²SCAN+rVV10", "program": "dft", "energy_above_hull_meV_per_atom": 198, "magnetic_order": "none"}, "notes_on_the_results": {"notes": ["By Löwdin's projections, O1's p orbital along the axis of Vzz holds 1.80 electrons, and the two across it 1.46 each on average; O2's p orbital along the axis of Vzz holds 1.80 electrons, and the two across it 1.46 each on average; O3's p orbital along the axis of Vzz holds 1.28 electrons, and the two across it 1.70 each on average. These counts move charge from anions to cations, so they compare only between sites with like neighbours, and to about 0.03 electron. In our tests such counts followed large changes of a gradient, but not always those of about 10%.", "Where the asymmetry is near 1, Vzz's sign and axis say little.", "The remaining notes are on the crystal's structure and ground state.", "In our tests on crystals of molecules, so narrow a gap in r²SCAN+rVV10 was typically 25 to 40% narrower than HSE06's, which may itself be too narrow."]}, "run_times": {"this_property": ["r²SCAN+rVV10 single point with electric field gradients (76 atoms, 54 k-points): 18 s on 16 vCPUs (AMD EPYC).", "r²SCAN+rVV10 single point (76 atoms, 54 k-points): 74 s on 16 vCPUs (Intel Xeon).", "Together these used 25 vCPU-minutes."]}}